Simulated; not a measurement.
{"formula": "K3PaSe4", "space_group": "Cmmm", "property": "refractive index and optical absorption", "method": {"name": "r²SCAN+rVV10 by independent particles, moved to HSE06's gap, without excitons, local fields, phonons or spin–orbit coupling", "program": "dft", "known_error": "In our tests on 54 crystals with direct gaps over 1.2 eV, it missed the refractive index measured below the gap by 3% on average, while Abbe numbers were about a quarter too high, and absorption near the edge was often only half the measured."}, "notes": ["If p, d or f levels of Pa form a band edge, spin–orbit coupling mixes them, which can brighten a weak or forbidden transition, though not one that parity forbids, and can shrink the spread between polarisations. r²SCAN+rVV10 misplaces the f levels of Pa, so the transitions from or to them are unreliable.", "The onsets share the error of HSE06's gap. In our three tests on gaps that end in an empty f level, HSE06 without spin–orbit coupling lay 0 to 1.1 eV above the measured optical gap.", "Coordinates of k are in the reciprocal axes of the conventional cell.", "The remaining notes are on the crystal's structure and ground state.", "Few compounds of Pa have been made, so a missing competing phase is likelier than usual.", "The gap in r²SCAN+rVV10 is typically 20 to 30% too narrow, by our tests.", "With spin–orbit coupling a gap in r²SCAN+rVV10 is usually too narrow, so it needn't be nearer the real one than the gap without."], "caution": "Some of these results are doubtful; see the notes after them.", "structure": {"cell": {"a": 9.173, "b": 12.664, "c": 4.34}, "sites": [["K", "2a", 0, 0, 0], ["K", "4f", 0.25, 0.25, 0.5], ["Pa", "2b", 0.5, 0, 0], ["Se", "4h", 0.294, 0, 0.5], ["Se", "4i", 0, 0.288, 0]], "relaxed_in": "r²SCAN+rVV10", "starting_structure": "a calculated one from the Open Quantum Materials Database"}, "values": {"refractive_index_at_long_wavelengths": 2.18, "electronic_permittivity": 4.77, "refractive_index_at_589_nm": 2.35, "refractive_index_at_589_nm_by_polarisation": {"along a": 2.15, "along b": 2.46, "along c": 2.44}, "birefringence_at_long_wavelengths": 0.232, "birefringence_at_589_nm": 0.306, "abbe_number": null, "onset_of_direct_absorption_at_1_per_μm_eV": 2.61, "onset_above_band_gap_eV": 0.37, "onset_of_direct_absorption_at_10_per_μm_eV": 2.93, "direct_absorption_at_589_nm_per_μm": 0, "efficiency_of_an_ideal_solar_cell_0.5_μm_thick_by_direct_absorption_percent": 8.7}, "ground_state": {"method": "r²SCAN+rVV10", "program": "dft", "energy_above_hull_meV_per_atom": 34, "magnetic_order": "none"}, "notes_on_the_results": {"notes": ["Every transition is moved up by 1.00 eV, which makes the least direct gap 2.48 eV, as in HSE06. The band gap in HSE06 is 2.24 eV, and without phonons nothing is absorbed between the two.", "The transition across r²SCAN+rVV10's least direct gap, at the zone-boundary point k = (0, 1, 0), is forbidden or nearly so: its Kane energy 2|p|²/m is under 0.01 eV. The first transition at that point whose mean Kane energy is 1 eV or more lies 2.03 eV higher.", "Some polarisation reaches 1 per μm at 2.59 eV, and at 2.98 eV all of them do, a spread of 0.40 eV. By axis, it is first reached at 2.98 eV along a, 2.75 eV along b and 2.59 eV along c.", "Up to 9 eV, the mean ε₂, smoothed by 0.1 eV, has peaks of 4.5 at 3.8 eV, 3.1 at 4.4 eV, 7.6 at 5.4 eV and 4.6 at 7.0 eV.", "The mean index rises by 0.2265 from 656 to 486 nm, for an Abbe number of 6.0, which doesn't count, since the crystal absorbs at or near those wavelengths.", "Sunlight (AM1.5G) offers 9.9 mA/cm² above the band gap of 2.24 eV, of which a film 500 nm thick on a mirror, with no reflection at its front, absorbs 4.9 by direct transitions. With only the radiative loss of a perfect absorber with that gap, a film's efficiency would be 8.7%.", "Spin–orbit coupling, which is left out, narrows the least direct gap by 0.18 eV, and may move the onsets by as much.", "The remaining notes are on the crystal's structure and ground state.", "The crystal lies 34 meV per atom above another structure of this formula, one built by analogy with a form of K₃USe₄, in space group P2/c."]}, "run_times": {"this_property": ["HSE06 single point with band energies (8 atoms, 54 k-points, bands at 6 k-points): 1.7 min on 16 vCPUs (AMD EPYC).", "r²SCAN+rVV10 single point with independent-particle optics (8 atoms, 72 k-points, 36-point k-mesh for the optics, 109 bands, k·p interpolation between the k-points): 65 s on 4 vCPUs (AMD EPYC).", "r²SCAN+rVV10 single point with independent-particle optics (8 atoms, 72 k-points, 1 k-point for the optics, 26 empty bands): 24 s on 4 vCPUs (AMD EPYC).", "Together these used 33 vCPU-minutes."]}}